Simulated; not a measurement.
{"formula": "ZnBeGe2N4", "space_group": "I-4", "property": "elastic stiffness", "method": {"name": "r²SCAN, from the stresses under strains of about 1% with the atoms relaxed, at 0 K", "program": "dft", "known_error": "In our tests of r²SCAN on semiconductors and insulators without moments, the bulk modulus was typically 6% from the measured one (167 crystals), and the shear modulus 4%, mostly too high (57)."}, "notes": ["The constants are the independent ones, in Voigt's notation, with x along a and y in the plane of a and b.", "The first three moduli are a polycrystal's, as Hill's means of Reuss's and Voigt's bounds, and they give the sound speeds and the Debye temperature. The hydrostatic bulk modulus is a single crystal's, in the limit of zero pressure. The minimum conductivity is Cahill's estimate of what vibrations alone would carry in the same solid fully disordered, at high temperature, and isn't the crystal's.", "An elastically stable crystal can still have unstable vibrations.", "The remaining notes are on the crystal's structure and ground state.", "The gap in r²SCAN is typically 20 to 30% too narrow, by our tests."], "structure": {"cell": {"a": 4.352, "c": 8.648}, "sites": [["Zn", "2a", 0, 0, 0], ["Be", "2c", 0, 0.5, 0.25], ["Ge", "2b", 0, 0, 0.5], ["Ge", "2d", 0, 0.5, 0.75], ["N", "8g", 0.2286, 0.2429, 0.3658]], "relaxed_in": "r²SCAN", "starting_structure": "a calculated one from the Open Quantum Materials Database"}, "values": {"bulk_modulus_GPa": 197, "shear_modulus_GPa": 124, "young_modulus_GPa": 308, "poisson_ratio": 0.24, "elastically_stable": true, "elastic_constants_GPa": {"C11": 295, "C12": 138, "C13": 148, "C33": 314, "C44": 172, "C66": 164, "C16": 0.5}, "density_g_per_cm3": 5.59, "hydrostatic_bulk_modulus_GPa": 196, "bulk_modulus_bounds_GPa": [196, 197], "shear_modulus_bounds_GPa": [116, 133], "universal_anisotropy_index": 0.75, "bulk_over_shear_modulus": 1.58, "young_moduli_along_x_y_z_GPa": [205, 205, 213], "linear_compressibilities_along_x_y_z_per_TPa": [1.8, 1.8, 1.49], "longitudinal_sound_speed_km_per_s": 8.05, "transverse_sound_speed_km_per_s": 4.72, "mean_sound_speed_km_per_s": 5.23, "debye_temperature_K": 717, "minimum_lattice_thermal_conductivity_W_per_m_K": 2.1}, "ground_state": {"method": "r²SCAN", "program": "dft", "energy_above_hull_meV_per_atom": 38, "magnetic_order": "none"}, "run_times": {"this_property": ["r²SCAN relaxation in a fixed cell for the elastic constants, 4 runs (8 atoms, 245 k-points, 4 steps): 15 to 23 s each on 4 vCPUs, summing to 84 s.", "r²SCAN relaxation in a fixed cell for the elastic constants (8 atoms, 245 k-points, 1 step): 3 s on one H100 GPU.", "Together these used 5.6 vCPU-minutes and 3 s of an H100."]}}